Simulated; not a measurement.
{"property": "migration barrier of a dopant or an impurity", "host": "ZnO", "host_structure": "wurtzite", "guest": "Li", "defect": "interstitial Li", "charge": 1, "unpaired_electrons": 0, "choice_of_charge": "Only this charge was tried. It needn't be the stable one at a given Fermi level.", "definition": "The highest point of the lowest path that was found on which the guest can travel without end in at least one direction, counted from the defect's lowest form (a form is a relaxed local minimum), at a fixed charge and spin. As for diffusion in equilibrium, the path needn't pass through that form, though a guest that starts there has to get out of it first. The guest may take a host atom's site while that atom stays beside it (within 3.3 Å for the lowest form, unless the path has a lower one, and about 4.7 Å on the way, or 0.3 Å more in the larger cell). It leaves out the energy to form the defect, and any trapping at others.", "method": "Plane-wave PAW DFT in our DFT code, on the host's r²SCAN lattice, with the supercell fixed and all atoms free. Forms were relaxed from many starts and joined by climbing-image elastic bands, in r²SCAN at 420 eV, in 96 sites with one mean-value k-point. The search then went on from its low forms and hops in 300 sites with one mean-value k-point. In all it took 51 relaxations and 21 bands in r²SCAN. r²SCAN's barrier is from single points on the deciding structures, at 520 eV with 2×2×2 k-points. HSE06's adds to each of those the change from r²SCAN to HSE06 in the 96-site cell, where both relaxed the forms and the bands. HSE06 had no search of its own. The barrier has no spin polarisation. Single points at 420 eV, with the searches' k-points, then tested the lowest form and the highest saddle against r²SCAN's triplet and, if that lay under 2.5 eV above, against a start with opposite spins. Warnings about magnetism can come from those. A charged cell has a uniform background, and no correction, which would nearly cancel in a barrier. There is no zero-point, thermal, spin–orbit or added dispersion term.", "known_errors": "Against measured barriers of interstitials, r²SCAN missed 13 in covalent semiconductors, mostly silicon, by 0.11 eV on average (at worst 0.75 too low); 5 of H, Li and He in TiO₂, SnO₂ and In₂O₃ by 0.42 eV on average (at worst 1.15 too low); and 10 loosely measured ones, most in nitrides, by 0.43 eV on average (at worst 1.15 too low). HSE06 did about as well. None was of a halogen or in HfO₂, ZrO₂ or Al₂O₃, and a measured barrier can include trapping or be along a harder direction. The search can miss a lower form or path. A second one, with other random starts and twice the effort, moved 3 of 97 barriers by over 0.1 eV. VASP, on the same structures, came within 0.02 eV of 18 r²SCAN barriers of closed-shell defects in hosts with a gap, on average, and 0.11 at worst.", "migration_barrier_eV": {"r2SCAN": 0.64, "HSE06": 0.65}, "r2SCAN_barrier_is_for_travel": "along [0 0 1]", "directions": {"about": "These are r²SCAN's as relaxed, and those by extent count from form A. Directions and planes are in the conventional cell, and stand for their equivalents, which together may span more dimensions than one path does. All but the lowest had a lighter search, and so are upper bounds.", "r2SCAN_barriers_by_extent_of_travel_eV": {"along [0 0 1]": 0.64, "in all three dimensions": 0.77}}, "path": {"about": "Structures and energies here are r²SCAN's as relaxed, before the final single points, and energies count from form A. A letter stands for all of a form's copies by symmetry, and a hop may be taken either way. Up to five of the lowest forms are listed, with those on the path. Other atoms than those named may lie well off their sites.", "forms": {"A": {"r2SCAN_energy_eV": 0.0, "is": "Li between the sites. Nearest to the guest are 3 O at 1.92 Å."}, "B": {"r2SCAN_energy_eV": 0.7, "is": "Li between the sites. Nearest to the guest are 4 O at 1.74 to 1.92 Å and 1 Zn at 2.03 Å."}}, "hops": [{"hop": 1, "between": ["A", "A"], "largest_moves": "Li by 2.6 Å", "r2SCAN_energies_along_it_eV": [0.0, 0.29, 0.64, 0.47, 0.13, 0.0], "is_the_highest": true}], "a_sequence_of_hops_that_repeats": [1], "at_the_highest_saddle": "Nearest to the guest are 3 O at 1.83 Å and 3 Zn at 2.19 Å."}, "r2SCAN_as_relaxed_by_sites_in_the_supercell_eV": {"96": 0.62, "300": 0.64, "96, for the larger cell's form and saddle": 0.62}, "structures": {"about": "The cells are the host's r²SCAN ones. The atoms are those within 4.5 Å of the guest, in Å from it, as r²SCAN relaxed them. The saddle needn't lie beside the lowest form.", "space_group": "P6_3mc (186)", "conventional_cell_ang": [[3.235, 0.0, 0.0], [-1.618, 2.802, 0.0], [0.0, 0.0, 5.211]], "supercell_ang": [[0.0, 0.0, -15.634], [8.088, -14.008, 0.0], [-8.088, -14.008, 0.0]], "lowest_form": ["Li 0.00 0.00 0.00", "O -1.54 -0.89 0.72", "O 1.54 -0.89 0.72", "O 0.00 1.78 0.72", "Zn -1.74 -1.00 -1.32", "Zn 1.74 -1.00 -1.32", "Zn 0.00 2.01 -1.32", "Zn 0.00 -1.98 1.48", "Zn -1.71 0.99 1.48", "Zn 1.71 0.99 1.48", "O 0.00 -1.83 -1.80", "O -1.58 0.91 -1.80", "O 1.58 0.91 -1.80", "O 3.26 1.88 0.76", "O 0.00 -3.77 0.76", "O -3.26 1.88 0.76", "O 0.00 -1.87 3.41", "O -1.62 0.94 3.41", "O 1.62 0.94 3.41", "Zn 0.00 -3.73 -1.22", "Zn -3.23 1.87 -1.22", "Zn 3.23 1.87 -1.22", "Zn -3.20 -1.85 1.37", "Zn 3.20 -1.85 1.37", "Zn 0.00 3.69 1.37", "Zn 0.00 -1.87 -3.81", "Zn -1.62 0.94 -3.81", "Zn 1.62 0.94 -3.81", "O -3.31 -1.91 -1.88", "O 3.31 -1.91 -1.88", "O 0.00 3.82 -1.88", "Zn -1.62 -0.94 4.04", "Zn 1.62 -0.94 4.04", "Zn 0.00 1.87 4.04"], "highest_saddle": ["Li 0.00 0.00 0.00", "O 1.54 0.89 -0.44", "O -1.54 0.89 -0.44", "O 0.00 -1.78 -0.44", "Zn 0.00 2.18 0.16", "Zn 1.89 -1.09 0.16", "Zn -1.89 -1.09 0.16", "O 0.00 1.87 2.08", "O 1.62 -0.94 2.08", "O -1.62 -0.94 2.08", "Zn 1.62 0.93 -2.46", "Zn -1.62 0.93 -2.46", "Zn 0.00 -1.87 -2.46", "Zn 1.63 0.94 2.73", "Zn -1.63 0.94 2.73", "Zn 0.00 -1.88 2.73", "O 0.00 1.87 -3.08", "O 1.62 -0.94 -3.08", "O -1.62 -0.94 -3.08", "Zn 3.22 1.86 0.11", "Zn -3.22 1.86 0.11", "Zn 0.00 -3.71 0.11", "O 0.00 3.90 -0.58", "O 3.37 -1.95 -0.58", "O -3.37 -1.95 -0.58", "O 3.23 1.86 2.08", "O -3.23 1.87 2.08", "O 0.00 -3.73 2.08"]}, "warnings_in_any_run_including_those_set_aside": {"cutoff_below_recommended": "The cutoff of 420 eV is below the recommended 500 eV.", "neb_end_point": "The last end point is at least 0.050 eV higher than another geometry on the same side of the energy maximum, so the barrier from this end point is underestimated.", "lost_moment": "An atom or the cell lost its initial magnetic moment."}, "run_times": ["a first look at one charge, with several r²SCAN relaxations side by side, in our DFT code (97 atoms): 163 s on 16 vCPUs (AMD EPYC).", "a stretch of the search, which is many r²SCAN relaxations and elastic bands, in our DFT code, 2 runs (97 to 301 atoms): 1,649 to 2,804 s each on 16 vCPUs (AMD EPYC).", "r²SCAN single point, in our DFT code, 2 runs (97 atoms): 21 to 22 s each on 16 vCPUs (AMD EPYC).", "r²SCAN single point, at the higher cutoff and on the finer mesh, in our DFT code, 3 runs (301 atoms): 464 to 623 s each on 16 vCPUs (AMD EPYC).", "relaxations in r²SCAN and then in HSE06, in our DFT code (97 atoms): 108 s on 16 vCPUs (AMD EPYC).", "elastic bands in r²SCAN and then in HSE06, with their ends' relaxations, in our DFT code, 2 runs (97 atoms): 381 to 490 s each on 16 vCPUs (AMD EPYC).", "HSE06 single point, in our DFT code (97 atoms): 80 s on 16 vCPUs (AMD EPYC).", "r²SCAN single points that test a closed shell against spin-polarised states, in our DFT code (301 atoms): 872 s on 16 vCPUs (AMD EPYC).", "r²SCAN and HSE06 single points that test a closed shell against spin-polarised states, in our DFT code, 2 runs (97 atoms): 513 to 565 s each on 16 vCPUs (AMD EPYC)."]}